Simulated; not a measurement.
{"formula": "Tl2TeI6", "space_group": "P2_1/c", "property": "the gap and the moments in a hybrid functional", "method": {"name": "a hybrid functional, starting from the crystal as relaxed in r²SCAN+rVV10", "program": "dft", "settings": {"hybrid": "B3LYP"}, "run_in": "B3LYP", "as_run": ["The DFT code calculated the crystal as relaxed in r²SCAN+rVV10, with no atom moved, in B3LYP, which has 20% exact exchange at every range, with parameters fitted to molecules."], "in_general": "Bands and any moments are made self-consistent in the hybrid from the ground state's magnetic order, with atoms held and without spin–orbit coupling. The less a crystal screens, the more exact exchange it needs. In our tests against 125 nonmagnetic solids' measured gaps, HSE06 was mostly nearer where PBE0 gave under 5 eV, which averaged 0.5 too wide. PBE0 was nearer above. Beyond 6.5 eV both fell short. The DFT code gives the levels and the moments, and our own scripts find the band edges among them.", "caveats": ["Spin–orbit coupling, which is left out, may narrow this gap. In our tests on 202 insulators with thallium, pooled over methods from PBE and r²SCAN to hybrids and G₀W₀, it took 0.15 eV off the gap in the median, and up to 1.0."]}, "notes": ["The DFT code calculated the crystal as relaxed in r²SCAN+rVV10, with no atom moved, in B3LYP, which has 20% exact exchange at every range, with parameters fitted to molecules."], "structure": {"cell": {"a": 7.682, "b": 8.34, "c": 13.541, "beta": 123.75}, "sites": [["Tl", "4e", 0.2903, 0.096, 0.753], ["Te", "2a", 0, 0, 0], ["I", "4e", 0.1619, 0.0061, 0.2553], ["I", "4e", 0.2266, 0.6947, 0.0394], ["I", "4e", 0.3616, 0.1917, 0.0443]], "relaxed_in": "r²SCAN+rVV10", "starting_structure": "a measured one from the Crystallography Open Database"}, "values": {"band_gap_by_B3LYP_in_eV": 2.45}, "notes_on_the_results": {"notes": ["Band gap (B3LYP): 2.45 eV, indirect, from a point near k = (0.08, 0.19, −0.26) to the zone-boundary point k = (0.5, 0, 0). The least direct gap is 2.56 eV, at the zone-boundary point k = (0.5, 0, 0). Spin–orbit coupling, which is left out, may narrow this gap. In our tests on 202 insulators with thallium, pooled over methods from PBE and r²SCAN to hybrids and G₀W₀, it took 0.15 eV off the gap in the median, and up to 1.0. r²SCAN+rVV10's own gap is 1.67 eV, and its least direct gap is 1.78 eV. Here k is in the reciprocal axes of the conventional cell."]}, "run_times": {"this_calculation": ["B3LYP single point with band energies (18 atoms, 18 k-points, bands at 8 k-points): 65 s on 32 vCPUs (AMD EPYC)."]}}